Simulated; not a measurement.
{"formula": "Ti2Pd9Al", "space_group": "P4/mmm", "property": "relaxed structure and formation energy", "method": {"name": "r²SCAN", "program": "dft", "known_error": "On alloys and other crystals with few anions or none in our tests, it missed measured formation enthalpies by 0.05 eV per atom and volumes by 1.5% on average. Its competing phases and elements may have used any of our builds. Put on one zero, their energies agreed within 0.13 meV per atom in nine of ten, but about one magnetic run in fifty ended in another state."}, "notes": ["A learned potential took the relaxation's first steps, and DFT finished it. No distortion of lower symmetry was looked for, except any that an order of spins or orbitals brings, so the crystal may be unstable against one.", "The hull is built from a list of measured and predicted phases of these elements, in the same method. Most of those were relaxed by a learned potential and then loosely by DFT, which in a few left the potential's cell as it was.", "In our tests the cohesive energies of 22 transition metals missed by 0.4 eV per atom on average, and a compound carries its elements' errors in proportion.", "The states at the Fermi level are averaged over about 0.1 eV.", "A label such as Pd1 counts that element's sites, in the structure's order.", "The formation energy is relative to ω-Ti (lower in r²SCAN than its usual form), fcc Pd (ferromagnetic in r²SCAN, unlike the real metal; the moments lower that metal by about 10 meV per Pd atom) and fcc Al.", "Our list of phases has no other structure of this formula, so none was compared."], "values": {"formation_energy_eV_per_atom": -0.664, "energy_above_hull_meV_per_atom": 1, "cohesive_energy_eV_per_atom": 4.82, "band_gap_eV": 0.0, "states_at_fermi_level_per_eV_per_atom": 0.34, "unenhanced_sommerfeld_coefficient_mJ_per_K2_per_mol_of_atoms": 0.79, "density_g_per_cm3": 10.19, "volume_Å3_per_atom": 14.67, "magnetic_order": "none", "dimensions_of_bonding": 3, "is_polar": false, "nearest_neighbours_Å": {"Ti–Pd": 2.7, "Pd–Pd": 2.74, "Pd–Al": 2.75}, "neighbours": {"Ti": "12 Pd (4 at 2.70, 4 at 2.75 and 4 at 2.78 Å) [cuboctahedron]", "Pd1": "4 Al at 2.75 Å and 8 Pd at 2.75 Å [cuboctahedron]", "Pd2": "8 Pd at 2.75 Å and 4 Ti at 2.78 Å [cuboctahedron]", "Pd3": "8 Pd (4 at 2.74 and 4 at 2.75 Å) and 4 Ti at 2.75 Å [cuboctahedron]", "Pd4": "2 Ti at 2.70 Å, 8 Pd (2 at 2.74 and 6 at 2.75 Å) and 2 Al at 2.75 Å [cuboctahedron]", "Al": "12 Pd at 2.75 Å [cuboctahedron]"}, "shortest_distances_of_other_pairs_Å": {"Ti–Al": 3.82, "Ti–Ti": 3.89, "Al–Al": 3.89}, "lowest_mixture_of_other_formulas": [{"formula": "Ti3Pd12Al", "space_group": "P4/mmm", "share_of_atoms": 0.8, "formation_energy_eV_per_atom": -0.666, "structure_is_from": "Alexandria"}, {"formula": "Pd2Al", "space_group": "Pnma", "share_of_atoms": 0.1, "formation_energy_eV_per_atom": -0.828, "structure_is_from": "the Materials Project"}, {"formula": "TiPd5", "space_group": "Cmmm", "share_of_atoms": 0.1, "formation_energy_eV_per_atom": -0.491, "structure_is_by_analogy": true}], "energy_above_that_mixture_meV_per_atom": 1}, "structure": {"cell": {"a": 3.89, "c": 11.635}, "sites": [["Ti", "2g", 0, 0, 0.3287], ["Pd", "1c", 0.5, 0.5, 0], ["Pd", "2e", 0, 0.5, 0.5], ["Pd", "2h", 0.5, 0.5, 0.3334], ["Pd", "4i", 0, 0.5, 0.1672], ["Al", "1a", 0, 0, 0]], "relaxed_in": "r²SCAN", "before_relaxation": {"source": "a guess, made by putting other elements into a known structure and scaling its cell", "space_group": "P4/mmm", "cell": {"a": 3.9, "c": 11.746}, "sites": [["Ti", "2g", 0, 0, 0.3344], ["Pd", "1c", 0.5, 0.5, 0], ["Pd", "2e", 0, 0.5, 0.5], ["Pd", "2h", 0.5, 0.5, 0.3396], ["Pd", "4i", 0, 0.5, 0.1808], ["Al", "1a", 0, 0, 0]]}}, "notes_on_the_results": {"notes": ["No lower state came from starting with parallel or opposed spins."]}, "run_times": {"relaxation_and_ground_state": ["The learned potential PET-MAD, first guess at the structure, which DFT may not use (12 atoms): 7 s on 4 vCPUs (AMD EPYC).", "r²SCAN single point, 10 runs (12 atoms): from 8 s (200 k-points, light settings) to 20 s (243 k-points, spin-polarised, light settings) on 4 vCPUs (Intel Xeon), summing to 2.2 min.", "r²SCAN single point, 4 runs (24 atoms, spin-polarised, light settings): from 12 s (100 k-points) to 22 s (128 k-points) on 16 vCPUs (Intel Xeon), summing to 66 s.", "r²SCAN relaxation (12 atoms, 200 k-points, 5 steps): 8 s on 16 vCPUs (Intel Xeon).", "r²SCAN single point with band energies (12 atoms, 256 k-points, bands at 126 k-points): 10 s on 16 vCPUs (Intel Xeon).", "Together these used 32 vCPU-minutes."]}}